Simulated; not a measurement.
{"formula": "Pb2ZrTiO6", "space_group": "P4mm", "property": "point defect", "of": {"defect": "Al on Zr's site"}, "method": {"name": "r²SCAN supercell at one k-point, searched from several starting structures in PBEsol, corrected for its size, and set against HSE06's band edges", "program": "VASP 6.6.1, with our DFT code for the band edges and the permittivity, and pydefect 0.10.1 for the correction", "known_error": "Twenty-four acceptors' levels were 0.26 eV from measured ones on average, and mostly too deep, and localised holes were up to 0.8 eV too deep; formation energies were 0.5 eV off for Schottky and Frenkel pairs, nearly all in halides, and a like calculation of neutral oxygen vacancies was 0.8 eV off."}, "notes": ["Charges from +3 to −1 were calculated, in a supercell of 80 atoms whose images lie 11.3 Å apart. There, at one mean-value k-point, away from Γ, VASP relaxed 13 defect structures with PBEsol, and then, with r²SCAN, the best at each charge that the defect held. A relaxation stops, often at its first step in the second functional, once it is predicted to gain under 4 meV more in the first or 8 meV in the second, and that gain is counted. One that runs out of steps may have up to 50 meV left. The size correction (after Kumagai and Oba) uses a static permittivity of 20 to 161 by axis.", "The remaining notes are on the crystal's structure and ground state.", "The gap in r²SCAN is typically 20 to 30% too narrow, by our tests.", "With spin–orbit coupling a gap in r²SCAN is usually too narrow, so it needn't be nearer the real one than the gap without."], "caution": "Some of these results are doubtful; see the notes after them.", "structure": {"cell": {"a": 5.646, "c": 4.324}, "sites": [["Pb", "2c", 0.5, 0, 0], ["Zr", "1a", 0, 0, 0.4384], ["Ti", "1b", 0.5, 0.5, 0.4486], ["O", "1a", 0, 0, 0.8948], ["O", "1b", 0.5, 0.5, 0.8516], ["O", "4d", 0.2584, 0.2584, 0.3537]], "relaxed_in": "r²SCAN", "starting_structure": "a calculated one from the Materials Project"}, "values": {"host_band_gap_eV": 3.47, "stable_charges": [1, 0, -1], "transition_levels": [{"charges": "+1/0", "above_valence_band_eV": null, "below_conduction_band_eV": null}, {"charges": "0/-1", "above_valence_band_eV": 0.32, "below_conduction_band_eV": 3.16, "kind": "hole localised at the defect"}], "formation_energy_with_fermi_level_at_valence_band_top_eV": {"+1": 1.6, "0": 1.71, "-1": 2.02}, "formation_energy_with_fermi_level_in_mid_gap_eV": 0.29, "growth_for_these_energies": {"favours_the_defect": "most", "chemical_potentials_from_elements_at_0_K_eV": {"Al": -6.62, "Zr": -9.03}, "in_equilibrium_with": ["the phases into which the crystal would decompose, in its place", "O₂ gas at 1000 K and 1 bar", "solid PbO from the Materials Project", "solid PbTiO₃ from the Materials Project", "solid Al₂O₃ from the Materials Project"]}, "unpaired_electrons": {"+1": 0, "0": 1, "-1": 0}, "capture_of_a_carrier": {"charge_before": 0, "captures": "electron", "zero_phonon_line_eV": 3.16, "relaxation_energy_eV": 0.98, "mean_phonon_energy_meV": 41, "huang_rhys_factor": 23.8, "classical_barrier_to_nonradiative_capture_eV": 1.21, "emission_peak_if_radiative_eV": 2.18, "emission_width_at_300_K_eV": 0.58}}, "ground_state": {"method": "r²SCAN", "program": "our DFT code", "energy_above_hull_meV_per_atom": 21, "magnetic_order": "none"}, "notes_on_the_results": {"notes": ["Aligned by the mean electrostatic potential, HSE06's valence-band top lies 0.41 eV below r²SCAN's, and its conduction-band bottom 0.27 eV above r²SCAN's, whose gap is 2.79 eV with the supercell's settings. These values leave out spin–orbit coupling, which narrows the ground state's gap by 0.18 eV. Unless it is said below, a deep level stays put while those edges move, so its depth changes by that edge's shift.", "The level (+1/0) isn't settled, since if the localised hole comes out too deep, it comes out too near the valence band. The crossing (+1/−1) doesn't depend on that, and lies 0.21 eV above the valence-band top. At the level (0/−1) the hole is localised on a single O (one with 1 Al, 2 Pb and 1 Zr neighbours). Its energy is taken from the orbital that it empties, in the distorted cell with that orbital filled, since r²SCAN would spread it out, and moves with the valence-band top from r²SCAN to HSE06.", "At a charge of −1, it has 6 O at 1.84 to 2.40 Å, where Zr had 6 O at 1.97 to 2.35 Å. At a charge of +1, it has 6 O at 1.83 to 2.05 Å, where Zr had 6 O at 1.97 to 2.35 Å, and lies 0.5 Å off the site, and one O atom has moved 1.4 Å off its site. At a charge of 0 the defect has the localised hole. 70% of its orbital is on one O. The O's bond to Al, of 1.84 Å, lengthens by 0.05 Å, its bond to Zr, of 2.48 Å, lengthens by 0.23 Å, and its 2 bonds to Pb, of 2.53 to 2.56 Å, lengthen by between 0.28 and 0.39 Å. The O moves 0.27 Å relative to those neighbours.", "These energies put the crystal 21 meV per atom above its competing phases of other formulas, which is within the functional's error, so it is taken as level with them, which narrows the chemical potentials' range or fixes them.", "At a charge of 0 the defect can capture an electron from the conduction-band bottom, which frees 3.16 eV. The atoms then move, by 5.3 amu^½ Å in mass-weighted distance, and give 0.98 eV to phonons, so the emission peaks at 2.18 eV. Of that relaxation, 0.32 eV is the correction for the cell's size, mostly for the ions' polarisation beyond it. The motion and its forces are only those within the cell. By the forces that set off that motion, the phonons' mean energy is 41 meV, and so the Huang–Rhys factor is 24. That makes the band 0.47 eV wide at half its height in the cold, and 0.58 eV at 300 K. The two states' parabolas cross 1.2 eV up, which is the classical barrier to capture without light. Any error in HSE06's gap passes into these energies. Stiff modes rule the phonons' mean energy, so the Huang–Rhys factor is a lower bound. The electron is taken from its band's edge, though by this method it first traps itself in this crystal, by 0.32 eV, which would lower the zero-phonon line by as much. In our tests in GaN, this method's emission peaks were 0.15 to 0.9 eV too low.", "These further numbers aren't settled. A state at a charge of +2 isn't counted, since this method can't put a further, loosely held hole on the same footing as the trapped first one. If it is counted, then by r²SCAN's own states, at +3, +2, +1, 0 and −1, without the trapped one, (+2/−1) lies 0.26 eV above the valence-band top.", "These numbers aren't settled, and are only for information. Counted from the valence-band top, the runs put the level (+1/0) at 0.10 eV.", "O₂ is taken as no richer than at 1000 K and 1 bar, and all else is at 0 K. With the Fermi level less than 1.45 eV below the conduction-band bottom its energy is below zero, so it would form until it had pushed the Fermi level back.", "The charge 0 is stable by only 0.11 eV, which is within this method's error, so it may not be stable at all. This Al has no valence electron left to give once the defect's charge is −1, so at +1 the further holes are on the host's atoms, some of which may have formed a new bond. Only the nearest neighbours are listed, so longer bonds may be left out. In such a compound of Pb and Ti, HSE06's gap may be too wide as well as too narrow, and the levels' depths err with it. The edges' error also passes into the formation energies of charged states, and of those with a shallow or localised carrier."]}, "run_times": {"this_property": ["Our DFT code, r²SCAN single point (10 atoms, 72 k-points): 4 s on 4 vCPUs (AMD EPYC 9R45).", "Our DFT code, HSE06 single point with band energies (10 atoms, 64 k-points, bands at 2 k-points): 24 s on 16 vCPUs (Intel Xeon 6975P-C).", "Our DFT code, r²SCAN single point with band energies (10 atoms, 175 k-points, bands at 4 k-points): 6 s on 4 vCPUs (AMD EPYC).", "Our DFT code, r²SCAN DFPT Γ-point phonons, permittivity and Born charges with their ground state (10 atoms, 72 k-points, further k-points of its own for the field's response): 61 s on 4 vCPUs (Intel Xeon 6975P-C).", "Our DFT code, r²SCAN DFPT Γ-point phonons with their ground state (10 atoms, 250 k-points): 62 s on 4 vCPUs (Intel Xeon 6975P-C).", "pydefect, finite-size charge corrections, 20 runs: 2 to 4 s each on 4 vCPUs (AMD EPYC), summing to 64 s.", "Its runs, timed or not, include those on the perfect crystal, and any on an element, but not those behind its hull of competing phases."]}}